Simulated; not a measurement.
{"property": "binding of a point defect to a dislocation", "host": "BP", "host_structure": "zinc-blende", "dislocation": "30° Shockley partial", "burgers_vector": "1/6⟨112⟩, 1.85 Å long", "line": "⟨110⟩", "glide_plane": "{111}", "core": "B core", "form": "glide set, with its core atoms paired along the line", "defect": "Sb in place of P", "series": ["Substitutes for P, and its vacancy, at the 30° Shockley partial (B core) in BP, by defect", "Sb in place of P at the dislocations of BP, by dislocation"], "definition": "The defect's energy in the perfect crystal less that at its best place found at the core, each over the same cell without it, so that a positive value means attraction. The defect is defined by the atoms added and removed, and may take any shape. The main value has the Fermi level at the middle of each method's own gap, and on each side the charge that HSE06 makes stable there, among those found. The cores' own bands keep their filling.", "cell": "A periodic cell of 576 atoms, 12.8 Å long along the line, has two straight dislocations of opposite sign, joined by a ribbon of intrinsic stacking fault. Each lies 15 Å from the nearest other, and the cell was strained to cancel its mean stress, except along the line. The two cores are chemically unlike, and can carry opposite charges, which shifts each one's electrostatic potential. One dislocation takes the defect.", "method": "Plane-wave PAW DFT in our DFT code, at 0 K, with no vibrations or spin–orbit coupling. Every run has a cutoff of 330 eV (the middle of its fade, and below the program's default for many elements) and Gaussian smearing of 0.01 eV. r²SCAN relaxed the structures, at its own lattice. The values in HSE06 and a dielectric-dependent r²SCAN hybrid (11.4% exact exchange, which is 1/ε∞ in r²SCAN) are single points on those. Each supercell's energy follows our DFT code's search for lower electronic states, magnetic ones included. The reference is a perfect supercell of 576 atoms with the same length along the line. Forces are under 0.02 eV/Å, at the k-point (¼, ¼, ¼). Charged cells have Kumagai and Oba's correction, with r²SCAN's static permittivity (a mean of 8.8), and the two cells are aligned by the potential at the atoms farthest from the cores. A charge counts only where our own test finds its carriers bound to the defect, and not spread through the cell or along a core. A carrier that only a hybrid's own relaxation would trap is missed.", "search": "At the core the learned potential PET-MAD made 68 relaxations, from unlike sites and from random leaps. At each charge of the main search another learned potential relaxed 48 starts. DFT relaxed 15 structures: the lowest of those and some sites picked for their strain or bonding, and at other charges its own lowest and some with a bond opened. The perfect crystal was searched likewise, with 3 in DFT.", "known_errors": "This kind of calculation missed its small check against measurements. In Si, r²SCAN binds neutral O 44% and neutral B 90% more strongly than measured, and neutral Au 53% more weakly, though measurements average over sites. A weaker check of sites, mostly against images of nitride alloys, passed with 9 of 10: in eight cases in GaN, AlN and diamond (four from one experiment) r²SCAN puts the solute on the observed side of the core, as its size alone would, and in GaN it picks the dislocation that gathers more Al, but not the one that gathers more Mg. Binding energies in other hosts, and the charge levels, are unchecked. In 15 repeats, a cell with 1.8 times the atoms changed r²SCAN's binding by 0.025 eV (3%) on average, and by up to 0.08 eV (20%) for a charged dopant in GaAs. In 5, a longer line changed it by 0.016 eV (1%) on average. In 29 random cases, two searches from different seeds, one twice as wide and neither with exchanges of atoms, gave main values within 0.05 eV in 25. For a vacancy and an interstitial in SiC they differed by 0.6 and 0.7 eV (19 and 66%). In 6 cases the energy at some charge differed by over 0.1 eV, so the other charges and the levels are less sure. On 67 bindings in 14 semiconductors, r²SCAN in VASP differed by 0.024 eV (2%) on average, and at most by 0.18 eV (43%), for Cu in InP. That leaves out five in which VASP ended in another spin state, and those in which it gave no value. In 58 tests of r²SCAN, PBEsol and RPBE on small cells, these settings gave forces within 0.5% of those at 600 eV with the default cores.", "charge": {"at_the_core": 0, "in_the_perfect_crystal": 0}, "binding_energy_eV": {"r²SCAN": 0.7, "HSE06": 0.7, "dielectric-dependent r²SCAN hybrid": 0.7}, "agreement": "All find attraction. They span 0.00 eV, or 0% of their mean size.", "by_charge": {"+2": {"r²SCAN at the core": "leaves holes in a band", "r²SCAN in the perfect crystal": "leaves holes in a band"}, "0": {"r²SCAN at the core": "4 B at 2.14–2.24 Å, 0.0 μB", "r²SCAN in the perfect crystal": "4 B at 2.16 Å, 0.0 μB", "binding_eV": {"r²SCAN": 0.7, "HSE06": 0.7}}, "−2": {"r²SCAN at the core": "changes the other dislocation's bonds, probably by passing carriers to it", "r²SCAN in the perfect crystal": "leaves electrons in a band"}}, "charge_levels": {"about": "Transitions between the charges that count, in eV above the perfect crystal's valence edge, so with no shallow, hydrogen-like ones. HSE06 has only the charges that r²SCAN makes stable, or nearly so, in or near its gap, at the core or in the crystal. The core's are given only within the window in which the clean core stays neutral, as judged by the clean array's bands and by opening a bond to trap two carriers.", "r²SCAN": {"crystal's_gap": 1.42, "in_the_perfect_crystal": "none found", "window": [0.15, 1.15], "at_the_core": "none found", "binding_eV_with_the_Fermi_level_at_the_window's_ends": [0.7, 0.7]}, "HSE06": {"crystal's_gap": 1.96, "in_the_perfect_crystal": "none found", "window": [0.16, 1.69], "at_the_core": "none found", "binding_eV_with_the_Fermi_level_at_the_window's_ends": [0.7, 0.7]}}, "by_place": {"about": "r²SCAN's binding at each unlike place that it relaxed, with the charge 0 there and in the perfect crystal.", "columns": ["x from the core's middle (Å)", "y", "the clean site's volume (% over the crystal's)", "nearest atoms", "binding (eV)"], "rows": [[-0.4, -2.8, 7.2, "4 B at 2.14–2.24 Å", 0.7], [1.6, -0.2, 11.2, "4 B at 2.19–2.22 Å", 0.65], [-0.3, -2.8, 5.3, "4 B at 2.14–2.25 Å", 0.65], [6.6, 7.7, 0.0, "4 B at 2.16 Å", 0.0, "between the dislocations"], [-1.6, -0.2, -0.5, "4 B at 2.11–2.19 Å", -0.18], [-0.8, 5.1, -3.7, "4 B at 2.11–2.16 Å", -0.51]]}, "structures_in_r²SCAN": {"about": "Of the main states. Atoms are given in Å from the guest, with z along the line, and at the core y normal to {111}. The crystal's nearest neighbours are 1.96 Å apart. A Löwdin charge depends on its basis, and suits only a comparison of the two places.", "clean_core": {"period_ang": 6.42, "in_6.42_ang_of_line": {"rings_of_3_4_5_or_7_atoms": {"5": 3}, "atoms_without_their_four_usual_neighbours": {"B bonded to 1 B and 3 P": 2}}, "shortest_and_longest_bonds_ang": {"B–P": [1.9, 2.07], "B–B": [1.89, 1.89]}, "least_and_greatest_bond_angle_deg": [88, 128]}, "at_the_core": {"ang_from_the_core's_middle": 2.8, "side": "away from the extra half-plane (stretched)", "clean_site's_Voronoi_volume_percent_over_the_crystal's": 7.2, "clean_site's_neighbours": {"B": 4}, "electron's_potential_energy_at_the_clean_site_over_the_far_atoms'_eV": 0.1, "nearest_atoms": "4 B at 2.14–2.24 Å", "ang_off_its_site": 0.06, "host_atoms_that_moved_over_0.3_bonds": 0, "Lowdin_charge_e": 0.91, "moment_added_to_the_cell_muB": 0.0, "atoms": ["Sb 0.00 0.00 0.00", "B -1.12 0.66 1.70", "B -0.02 -2.21 0.09", "B 2.10 0.64 0.40", "B -1.11 0.67 -1.83", "P 2.89 -0.09 -1.24", "P -1.26 2.59 1.34", "P -0.02 -0.03 -3.22", "P 0.93 -2.76 -1.48", "P -0.02 -0.03 3.27", "P -2.91 -0.09 1.53", "P -1.91 -2.75 0.00", "P 0.93 -2.75 1.75", "P -2.91 -0.08 -1.74", "P 2.10 2.58 0.75", "B 1.93 0.58 -2.85", "P 2.89 -0.11 1.99", "P -1.17 2.60 -2.05"]}, "in_the_perfect_crystal": {"nearest_atoms": "4 B at 2.16 Å", "ang_off_its_site": 0.0, "host_atoms_that_moved_over_0.3_bonds": 0, "Lowdin_charge_e": 0.96, "moment_added_to_the_cell_muB": 0.0, "relaxation_volume_from_the_cell's_pressure_ang3": 10.9, "atoms": ["Sb 0.00 0.00 0.00", "B -1.02 0.72 -1.76", "B -1.02 0.72 1.76", "B 2.04 0.72 0.00", "B 0.00 -2.16 0.00", "P -0.01 0.01 -3.25", "P -0.01 0.01 3.25", "P 2.82 0.01 -1.62", "P 0.93 -2.67 -1.62", "P 2.82 0.01 1.62", "P 0.93 -2.67 1.62", "P 1.89 2.65 0.00", "P -0.95 2.65 -1.63", "P -1.87 -2.66 0.00", "P -2.82 0.01 -1.63", "P -0.95 2.65 1.63", "P -2.82 0.01 1.63"]}}, "run_times": ["r²SCAN relaxation of the host alone in the dipole's cell, with a search for lower electronic states, in our DFT code (576 atoms): 23 s on one H100.", "a search of a defect's sites and shapes, with the learned potential PET-MAD, 2 runs (576 atoms): 263 to 324 s each on 16 vCPUs (AMD EPYC 9755).", "r²SCAN relaxation of the defect in the dipole's cell, with a search for lower electronic states, in our DFT code, 15 runs (576 atoms): 19 to 30 s each on one H100.", "relaxations with a learned potential, and not DFT, 6 runs (576 atoms): 4 to 9 s each on one shared H100.", "HSE06 single point of the defect in the dipole's cell, with a search for lower electronic states, in our DFT code (576 atoms): 33 s on one H100.", "HSE06 single point of the host alone in the dipole's cell, with a search for lower electronic states, in our DFT code (576 atoms): 33 s on one H100.", "r²SCAN relaxation of carriers that the clean core traps, in the dipole's cell, with a search for lower electronic states, in our DFT code, 2 runs (576 atoms): 23 to 29 s each on one H100.", "dielectric-dependent r²SCAN hybrid single point of the defect in the dipole's cell, with a search for lower electronic states, in our DFT code (576 atoms): 41 s on one H100.", "dielectric-dependent r²SCAN hybrid single point of the host alone in the dipole's cell, with a search for lower electronic states, in our DFT code (576 atoms): 44 s on one H100.", "r²SCAN relaxation of the host alone in the perfect supercell, with a search for lower electronic states, in our DFT code (576 atoms): 20 s on one H100.", "r²SCAN relaxation of the defect in the perfect supercell, with a search for lower electronic states, in our DFT code, 3 runs (576 atoms): 19 to 22 s each on one H100.", "HSE06 single point of the defect in the perfect supercell, with a search for lower electronic states, in our DFT code (576 atoms): 33 s on one H100.", "HSE06 single point of the host alone in the perfect supercell, with a search for lower electronic states, in our DFT code (576 atoms): 32 s on one H100.", "dielectric-dependent r²SCAN hybrid single point of the defect in the perfect supercell, with a search for lower electronic states, in our DFT code (576 atoms): 40 s on one H100.", "dielectric-dependent r²SCAN hybrid single point of the host alone in the perfect supercell, with a search for lower electronic states, in our DFT code (576 atoms): 41 s on one H100."]}